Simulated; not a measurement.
{"material": "MgPd on α-Ga₂O₃(0001)", "family": "contacts to zinc oxide and gallium oxide", "design": {"semiconductor": "alpha-Ga2O3", "face": "(0001)", "contact": "MgPd"}, "name": "MgPd on α-Ga₂O₃(0001)", "semiconductor": "alpha-Ga2O3", "semiconductor_face": "(0001)", "contact": "MgPd", "contact_structure": "relaxed from COD 1538006", "contact_space_group": "Pm-3m", "spin": "none, so any magnetic order is left out", "terminating_element": null, "segregated_element": null, "method": "Periodic cells of alternating semiconductor and contact, each with two interfaces and its own orientation of the contact, which takes the strain. The learned potential PET-MAD chose each cell's endings and arrangement. Our DFT code then relaxed all but the semiconductor's middle in r²SCAN (PAW, 480 eV). A barrier joins r²SCAN's Fermi level to the bulk's HSE06 band edges through the electrostatic potential in that middle, with spin–orbit coupling in the valence edge. It and the interface energy are means of the cell's two interfaces. The interface energy is against the bulk semiconductor and the strained contact, whose strain energy is the learned potential's, at the chemical potentials given, which are in the middle of any range that is left free, and against the pure element for any added atoms. That with no reservoir has each cell at the potentials that favour it least, of those that the two crystals allow. A relaxation has settled once its forces are under 0.12 eV/Å and the next step promises under 0.03 eV, or once they are under 0.35 eV/Å and two steps have gained under 0.03 eV.", "check_against_measurements": {"summary": "This method failed its comparison with measurements on such contacts. Against published electron barriers of 28 contacts on ZnO and β-Ga₂O₃, it was 0.57 eV off (root mean square), and 0.28 eV too low on average. The difference between two contacts was 0.75 eV off, which is worse than the 0.25 eV of predicting none, as it makes barriers vary with the metal far more than measured ones do. Compounds and interface energies are unchecked. That comparison came before the search was made to favour stoichiometric faces, and a rerun of most of its cases was still worse than predicting none. The calculated gaps of ZnO and β-Ga₂O₃ are only 2.50 and 4.19 eV, against a measured 3.35 (as quoted in Allen's thesis, University of Canterbury, 2008) and 4.88 (as quoted by Mock et al., Physical Review B 96, 245205, 2017), so hole barriers are probably too low. So these values are this method's, and aren't known to be a real contact's.", "properties": {}}, "notes": ["every interface is clean and at 0 K; the search lets the outer 3 to 4 Å of each crystal mix, which for a reactive metal can take up most or all of the contact, as that may be only 11 Å thick", "the search is short and can miss the lowest arrangement, and the barriers have no image lowering or band bending", "the k-mesh is shifted to leave out the zone's centre, so states at a band's very edge aren't sampled; a negative barrier means that the Fermi level lies in the band, and its size is rough", "VASP supplied the band edges' small steps from the k-mesh to the true extrema, and the spin–orbit shift", "in choosing the cells, any more or less O than a stoichiometric face has was priced at whichever end of the semiconductor's range of chemical potentials favours it least"], "caution": "Some of these results are doubtful; see the notes after them.", "electron_barrier_eV": 0.32, "hole_barrier_eV": 4.3, "hse06_band_gap_eV": 4.62, "interface_energy_J_per_m2": -0.25, "interface_energy_with_no_reservoir_J_per_m2": 0.82, "values_are": "means over the cells", "cells_without_a_result": 0, "barrier_standard_error_eV": 0.6, "barrier_standard_error_is": "from the difference between a cell's two interfaces", "chemical_potentials_against_the_elements_eV": {"Ga": -2.59, "O": -1.72, "Mg": -0.72, "Pd": -0.72}, "cells": [{"contact_face": "(111)", "contact_strains_percent": [-3.2, -3.2], "area_angstrom2": 64.5, "formula": "Ga53Mg30O82Pd24", "electron_barrier_eV": 0.32, "hole_barrier_eV": 4.3, "interface_energy_J_per_m2": -0.25, "rough_electron_barriers_at_the_semiconductors_upper_and_lower_faces_from_the_field_in_its_middle_eV": [0.92, -0.27], "k_mesh": [4, 4, 1], "largest_force_eV_per_angstrom": 0.096, "relaxation_settled": true, "thickest_mixed_layer_angstrom": 0.8, "contact_atoms": 54, "contact_atoms_over_3.6_angstrom_from_the_semiconductors": 34, "structure_from_the_learned_potential": {"lattice_angstrom": [[0.0, 8.633, 0.0], [-7.476, -4.317, 0.0], [-2.758, -2.406, 33.924]], "species": ["Pd", "Pd", "Pd", "Pd", "Mg", "Mg", "Mg", "Mg", "Pd", "Pd", "Pd", "Pd", "Mg", "O", "Mg", "Mg", "Mg", "Mg", "Ga", "Ga", "Ga", "O", "O", "O", "O", "O", "O", "O", "O", "O", "Ga", "Ga", "Ga", "Ga", "Ga", "Ga", "O", "O", "O", "O", "O", "O", "O", "O", "O", "Ga", "Ga", "Ga", "Ga", "Ga", "Ga", "O", "O", "O", "O", "O", "O", "O", "O", "O", "Ga", "Ga", "Ga", "Ga", "Ga", "Ga", "O", "O", "O", "O", "O", "O", "O", "O", "O", "Ga", "Ga", "Ga", "Ga", "Ga", "Ga", "O", "O", "O", "O", "O", "O", "O", "O", "O", "Ga", "Ga", "Ga", "Ga", "Ga", "Ga", "O", "O", "O", "O", "O", "O", "O", "O", "O", "Ga", "Ga", "Ga", "Ga", "Ga", "Ga", "O", "O", "O", "O", "O", "O", "O", "O", "O", "Ga", "Ga", "Ga", "Ga", "Ga", "Ga", "O", "O", "O", "O", "O", "O", "O", "O", "O", "Ga", "Ga", "Ga", "Ga", "Ga", "Ga", "O", "O", "O", "O", "O", "O", "O", "O", "O", "Mg", "Ga", "Ga", "Mg", "Mg", "Mg", "Mg", "Pd", "Pd", "Pd", "Pd", "Mg", "Mg", "Mg", "Mg", "Pd", "Pd", "Pd", "Pd", "Mg", "Mg", "Mg", "Mg", "Pd", "Pd", "Pd", "Pd", "Mg", "Mg", "Mg", "Mg", "Pd", "Pd", "Pd", "Pd", "Mg", "Mg", "Mg", "Mg"], "cartesian_positions_angstrom": [[-1.985, 6.815, -14.611], [-2.052, 2.619, -14.525], [-5.786, 0.435, -14.439], [-5.813, 4.669, -14.235], [-4.494, -1.75, -13.582], [-0.95, 0.473, -13.518], [-0.77, 4.606, -13.377], [-4.393, 2.564, -13.194], [-7.101, 2.503, -12.776], [-3.236, 4.862, -12.699], [-6.918, -1.839, -12.342], [-2.304, -1.271, -11.962], [-5.322, 0.282, -11.732], [-4.245, 1.885, -11.313], [-7.416, -4.263, -10.91], [-4.804, 5.815, -10.53], [-2.541, 1.337, -10.478], [-0.386, 5.703, -10.461], [-7.368, -1.449, -9.935], [-4.908, 2.686, -9.751], [-2.562, -1.404, -9.621], [-5.869, 4.254, -9.58], [-0.797, 1.234, -9.357], [-5.993, 1.285, -9.171], [-0.82, 4.346, -9.074], [-3.19, 2.721, -9.0], [-5.667, -1.609, -9.011], [-0.754, 7.066, -8.971], [-3.477, 5.674, -8.954], [-3.306, 0.161, -8.892], [-2.48, 4.254, -8.139], [-5.05, -0.025, -8.114], [-7.452, 4.313, -8.108], [-0.022, 5.73, -7.629], [-4.901, -2.811, -7.54], [-2.584, 1.41, -7.519], [-6.679, -3.017, -6.852], [-6.689, 2.991, -6.839], [-4.036, 4.294, -6.791], [-6.53, -0.013, -6.791], [-1.726, 2.945, -6.784], [-1.498, 0.018, -6.771], [-1.738, 5.604, -6.764], [-4.295, 1.32, -6.734], [-4.2, -1.284, -6.713], [-0.0, 2.865, -5.916], [-2.465, -1.448, -5.886], [-5.004, 2.891, -5.891], [-4.979, 0.008, -5.277], [-7.48, -4.316, -5.295], [-2.486, 4.313, -5.298], [-3.231, -0.122, -4.509], [-0.754, 1.568, -4.532], [-3.469, 2.874, -4.52], [-5.745, 4.198, -4.53], [-3.251, 5.88, -4.516], [-5.964, -1.452, -4.536], [-0.748, 4.183, -4.521], [-5.755, 1.575, -4.509], [-0.968, 7.185, -4.532], [-2.492, 1.439, -3.657], [-4.984, -2.878, -3.657], [0.0, 5.755, -3.657], [0.0, 2.878, -3.064], [-2.492, -1.439, -3.064], [-4.984, 2.878, -3.064], [-6.72, 0.128, -2.24], [-1.736, 2.75, -2.24], [-6.498, -2.878, -2.24], [-1.736, 0.128, -2.24], [-4.228, -1.567, -2.24], [-1.513, 5.755, -2.24], [-4.228, 4.445, -2.24], [-6.72, 2.75, -2.24], [-4.005, 1.439, -2.24], [-4.984, 0.0, -1.417], [-7.476, -4.316, -1.417], [-2.492, 4.316, -1.417], [-2.492, 1.439, -0.823], [-4.984, 5.755, -0.823], [-7.476, 1.439, -0.823], [-0.757, 1.311, 0.0], [-5.741, -1.311, 0.0], [-0.979, 4.316, 0.0], [-3.249, 5.627, 0.0], [-0.757, 7.322, 0.0], [-3.471, 0.0, 0.0], [-5.741, 1.311, 0.0], [-3.249, 3.006, 0.0], [-5.963, 4.316, 0.0], [0.0, 2.878, 0.823], [-2.492, -1.439, 0.823], [-4.984, 2.878, 0.823], [-4.984, 0.0, 1.417], [-7.476, -4.316, 1.417], [-2.492, 4.316, 1.417], [-4.228, 1.567, 2.24], [-6.72, -0.128, 2.24], [-4.005, -1.439, 2.24], [-6.72, -2.75, 2.24], [-1.736, -0.128, 2.24], [-6.498, 2.878, 2.24], [-1.736, 5.884, 2.24], [-4.228, 4.188, 2.24], [-1.513, 2.878, 2.24], [-2.492, 1.439, 3.064], [-4.984, -2.878, 3.064], [0.0, 5.755, 3.064], [0.0, 2.878, 3.657], [-2.492, -1.439, 3.657], [-4.984, 2.878, 3.657], [-5.746, -1.565, 4.518], [-3.242, 0.123, 4.527], [-5.957, 1.441, 4.508], [-0.758, 7.072, 4.508], [-5.745, 4.449, 4.512], [-0.974, 1.432, 4.525], [-3.255, 2.738, 4.498], [-0.744, 4.442, 4.493], [-3.476, 5.771, 4.496], [-4.983, 0.004, 5.29], [-7.474, -4.323, 5.321], [-2.494, 4.317, 5.267], [-2.496, 1.425, 5.912], [-5.005, -2.862, 5.896], [0.025, 5.759, 5.888], [-1.699, 5.612, 6.696], [-4.001, 4.353, 6.706], [-1.747, 2.992, 6.721], [-6.708, 3.002, 6.759], [-6.494, -0.003, 6.772], [-4.24, 1.329, 6.782], [-4.226, -1.302, 6.784], [-6.724, -2.971, 6.812], [-1.538, -0.02, 6.826], [-2.475, 7.121, 7.524], [-4.966, 2.947, 7.552], [-0.047, 2.898, 7.566], [-4.987, 0.014, 8.088], [-2.477, 4.333, 8.089], [0.0, 8.623, 8.193], [-3.479, 2.96, 8.935], [-3.114, 5.901, 8.937], [-0.791, 4.139, 8.947], [-5.767, 4.209, 8.984], [-0.822, 7.161, 9.085], [-0.801, 1.502, 9.075], [-5.676, 1.453, 9.22], [-3.367, -0.062, 9.239], [-5.871, -1.249, 9.275], [-4.895, 5.792, 9.683], [-2.567, 1.557, 9.86], [-7.461, 1.305, 9.873], [-2.331, 7.152, 10.291], [-5.0, 3.023, 10.317], [-0.099, 2.816, 10.374], [-4.918, 0.022, 10.828], [-7.16, -4.138, 12.093], [-3.453, 2.128, 12.167], [-7.29, 0.338, 12.205], [-3.702, -2.009, 12.342], [-2.34, 4.448, 12.588], [-2.206, 0.082, 12.937], [-6.138, -1.969, 13.015], [-6.014, 2.357, 13.032], [-4.742, 4.46, 13.852], [-1.089, 2.372, 13.906], [-1.095, 6.586, 13.941], [-4.796, 0.164, 13.954], [-3.556, 2.314, 14.877], [-7.286, 0.159, 14.919], [-3.555, -1.996, 14.931], [-7.289, -4.16, 14.775], [-2.299, 4.479, 15.712], [-6.071, 2.321, 15.805], [-2.289, 0.163, 15.775], [-6.052, -2.01, 15.793], [-4.797, 0.163, 16.698], [-1.071, 2.326, 16.692], [-4.786, 4.464, 16.632], [-1.074, 6.626, 16.753], [-3.553, 2.307, 17.623], [-7.276, 0.138, 17.71], [-3.574, -1.992, 17.648], [-7.286, -4.142, 17.574], [-6.059, -2.017, 18.611], [-2.272, 0.132, 18.621], [-6.108, 2.318, 18.572], [-2.276, 4.488, 18.493]]}, "structure_relaxed_in_r2scan": {"lattice_angstrom": [[0.0, 8.633, 0.0], [-7.476, -4.317, 0.0], [-2.74, -2.354, 33.934]], "species": ["Pd", "Pd", "Pd", "Pd", "Mg", "Mg", "Mg", "Mg", "Pd", "Pd", "Pd", "Pd", "Mg", "O", "Mg", "Mg", "Mg", "Mg", "Ga", "Ga", "Ga", "O", "O", "O", "O", "O", "O", "O", "O", "O", "Ga", "Ga", "Ga", "Ga", "Ga", "Ga", "O", "O", "O", "O", "O", "O", "O", "O", "O", "Ga", "Ga", "Ga", "Ga", "Ga", "Ga", "O", "O", "O", "O", "O", "O", "O", "O", "O", "Ga", "Ga", "Ga", "Ga", "Ga", "Ga", "O", "O", "O", "O", "O", "O", "O", "O", "O", "Ga", "Ga", "Ga", "Ga", "Ga", "Ga", "O", "O", "O", "O", "O", "O", "O", "O", "O", "Ga", "Ga", "Ga", "Ga", "Ga", "Ga", "O", "O", "O", "O", "O", "O", "O", "O", "O", "Ga", "Ga", "Ga", "Ga", "Ga", "Ga", "O", "O", "O", "O", "O", "O", "O", "O", "O", "Ga", "Ga", "Ga", "Ga", "Ga", "Ga", "O", "O", "O", "O", "O", "O", "O", "O", "O", "Ga", "Ga", "Ga", "Ga", "Ga", "Ga", "O", "O", "O", "O", "O", "O", "O", "O", "O", "Mg", "Ga", "Ga", "Mg", "Mg", "Mg", "Mg", "Pd", "Pd", "Pd", "Pd", "Mg", "Mg", "Mg", "Mg", "Pd", "Pd", "Pd", "Pd", "Mg", "Mg", "Mg", "Mg", "Pd", "Pd", "Pd", "Pd", "Mg", "Mg", "Mg", "Mg", "Pd", "Pd", "Pd", "Pd", "Mg", "Mg", "Mg", "Mg"], "cartesian_positions_angstrom": [[-1.999, 6.79, -14.603], [-2.094, 2.59, -14.505], [-5.814, 0.422, -14.443], [-5.83, 4.651, -14.257], [-4.508, -1.753, -13.562], [-0.969, 0.457, -13.515], [-0.809, 4.574, -13.371], [-4.425, 2.568, -13.157], [-7.122, 2.482, -12.781], [-3.278, 4.847, -12.681], [-6.931, -1.868, -12.305], [-2.312, -1.261, -11.942], [-5.425, 0.312, -11.785], [-4.286, 1.836, -11.264], [-7.365, -4.249, -10.951], [-4.781, 5.844, -10.55], [-2.546, 1.335, -10.491], [-0.47, 5.724, -10.498], [-7.372, -1.45, -9.922], [-4.937, 2.691, -9.752], [-2.578, -1.37, -9.628], [-5.893, 4.268, -9.494], [-0.846, 1.278, -9.232], [-5.994, 1.323, -9.046], [-0.813, 4.366, -9.04], [-3.216, 2.74, -8.972], [-5.672, -1.598, -8.952], [-0.781, 7.063, -8.92], [-3.485, 5.694, -8.915], [-3.305, 0.17, -8.839], [-2.485, 4.268, -8.146], [-5.039, -0.015, -8.09], [-7.442, 4.301, -8.113], [-0.013, 5.727, -7.653], [-4.908, -2.805, -7.551], [-2.549, 1.422, -7.557], [-6.674, -3.026, -6.801], [-6.698, 2.995, -6.781], [-4.036, 4.308, -6.748], [-6.52, -0.005, -6.734], [-1.725, 2.957, -6.752], [-1.494, 0.022, -6.722], [-1.724, 5.6, -6.721], [-4.258, 1.322, -6.681], [-4.204, -1.294, -6.665], [0.005, 2.864, -5.918], [-2.458, -1.446, -5.894], [-4.995, 2.888, -5.893], [-4.974, 0.01, -5.28], [-7.476, -4.319, -5.31], [-2.483, 4.317, -5.309], [-3.235, -0.128, -4.47], [-0.744, 1.567, -4.5], [-3.465, 2.886, -4.484], [-5.748, 4.192, -4.494], [-3.243, 5.878, -4.481], [-5.964, -1.444, -4.497], [-0.753, 4.18, -4.486], [-5.746, 1.572, -4.473], [-0.969, 7.193, -4.495], [-2.492, 1.439, -3.657], [-4.984, -2.878, -3.657], [0.0, 5.755, -3.657], [0.0, 2.878, -3.064], [-2.492, -1.439, -3.064], [-4.984, 2.878, -3.064], [-6.72, 0.128, -2.24], [-1.736, 2.75, -2.24], [-6.498, -2.878, -2.24], [-1.736, 0.128, -2.24], [-4.228, -1.567, -2.24], [-1.513, 5.755, -2.24], [-4.228, 4.445, -2.24], [-6.72, 2.75, -2.24], [-4.005, 1.439, -2.24], [-4.984, 0.0, -1.417], [-7.476, -4.316, -1.417], [-2.492, 4.316, -1.417], [-2.492, 1.439, -0.823], [-4.984, 5.755, -0.823], [-7.476, 1.439, -0.823], [-0.757, 1.311, 0.0], [-5.741, -1.311, 0.0], [-0.979, 4.316, 0.0], [-3.249, 5.627, 0.0], [-0.757, 7.322, 0.0], [-3.471, 0.0, 0.0], [-5.741, 1.311, 0.0], [-3.249, 3.006, 0.0], [-5.963, 4.316, 0.0], [0.0, 2.878, 0.823], [-2.492, -1.439, 0.823], [-4.984, 2.878, 0.823], [-4.984, 0.0, 1.417], [-7.476, -4.316, 1.417], [-2.492, 4.316, 1.417], [-4.228, 1.567, 2.24], [-6.72, -0.128, 2.24], [-4.005, -1.439, 2.24], [-6.72, -2.75, 2.24], [-1.736, -0.128, 2.24], [-6.498, 2.878, 2.24], [-1.736, 5.884, 2.24], [-4.228, 4.188, 2.24], [-1.513, 2.878, 2.24], [-2.492, 1.439, 3.064], [-4.984, -2.878, 3.064], [0.0, 5.755, 3.064], [0.0, 2.878, 3.657], [-2.492, -1.439, 3.657], [-4.984, 2.878, 3.657], [-5.74, -1.567, 4.481], [-3.245, 0.125, 4.482], [-5.961, 1.436, 4.468], [-0.753, 7.074, 4.472], [-5.752, 4.449, 4.475], [-0.973, 1.424, 4.485], [-3.249, 2.742, 4.46], [-0.752, 4.444, 4.455], [-3.475, 5.759, 4.46], [-4.981, 0.003, 5.289], [-7.474, -4.325, 5.333], [-2.492, 4.312, 5.279], [-2.486, 1.426, 5.916], [-5.0, -2.873, 5.902], [0.014, 5.753, 5.893], [-1.721, 5.622, 6.66], [-4.015, 4.323, 6.673], [-1.725, 2.991, 6.683], [-6.708, 2.999, 6.716], [-6.494, -0.014, 6.71], [-4.236, 1.312, 6.719], [-4.212, -1.314, 6.736], [-6.729, -2.983, 6.763], [-1.532, -0.023, 6.778], [-2.467, 7.132, 7.571], [-4.986, 2.908, 7.573], [-0.017, 2.89, 7.605], [-4.982, -0.009, 8.065], [-2.495, 4.319, 8.078], [-0.003, 8.631, 8.197], [-3.488, 2.936, 8.886], [-3.142, 5.875, 8.915], [-0.811, 4.142, 8.902], [-5.774, 4.211, 8.971], [-0.86, 7.147, 9.011], [-0.819, 1.507, 9.046], [-5.686, 1.493, 9.057], [-3.359, -0.112, 9.158], [-5.945, -1.299, 9.12], [-4.914, 5.806, 9.704], [-2.594, 1.526, 9.852], [-7.438, 1.29, 9.827], [-2.319, 7.101, 10.307], [-5.018, 2.996, 10.301], [-0.139, 2.83, 10.382], [-4.876, 0.031, 10.941], [-7.161, -4.13, 12.118], [-3.415, 2.14, 12.129], [-7.275, 0.413, 12.144], [-3.723, -2.023, 12.33], [-2.316, 4.465, 12.709], [-2.224, 0.074, 12.955], [-6.163, -1.927, 13.011], [-5.971, 2.378, 13.053], [-4.752, 4.5, 13.894], [-1.104, 2.364, 13.904], [-1.073, 6.61, 13.95], [-4.792, 0.172, 13.957], [-3.556, 2.323, 14.877], [-7.29, 0.17, 14.895], [-3.548, -1.971, 14.949], [-7.294, -4.134, 14.807], [-2.301, 4.497, 15.707], [-6.077, 2.338, 15.811], [-2.295, 0.184, 15.793], [-6.048, -1.985, 15.812], [-4.797, 0.189, 16.724], [-1.071, 2.347, 16.699], [-4.792, 4.484, 16.655], [-1.079, 6.649, 16.761], [-3.556, 2.337, 17.631], [-7.276, 0.16, 17.705], [-3.582, -1.967, 17.655], [-7.3, -4.126, 17.583], [-6.063, -2.001, 18.635], [-2.287, 0.164, 18.642], [-6.102, 2.348, 18.581], [-2.281, 4.52, 18.481]]}}], "notes_on_the_results": {"notes": ["in cell 1 one or more of the contact's atoms have at least four O neighbours, as in their oxide, which the mixed layer's thickness can miss; the barrier is that of this reacted interface", "at electron barriers under 0.27 eV the Fermi level is inside r²SCAN's own conduction band, whose electrons may hold the barrier up", "a negative interface energy may mean that the two crystals gain by reacting, or may come from where a free chemical potential was put in its range. The barrier is that of the arrangements found, and another search could give a different one", "the search could add or remove atoms at the chemical potentials given, as if from a reservoir, and the interface energy includes what that gained; had the two crystals been their only source, with pure elements left over, the same cells would give 0.82 J/m², or less if those elements reacted in turn"]}, "run_times": ["structure search with the learned potential PET-MAD (189 atoms): 683 s on 16 vCPUs (Intel Xeon).", "r²SCAN relaxation in our DFT code (189 atoms): 217 s on 16 vCPUs (AMD EPYC).", "r²SCAN single point in our DFT code (189 atoms): 642 s on 16 vCPUs (AMD EPYC)."]}